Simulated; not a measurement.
{"formula": "AmScSb", "space_group": "P4/nmm", "property": "plasma frequency and Fermi velocity", "method": {"name": "r²SCAN+rVV10", "program": "The DFT code and BoltzTraP2 26.3.1", "known_error": "In our tests on 28 metals, its plasma frequencies missed the measured ones by 13% in the median and were mostly too high, most of all in the magnets Fe and FeSn, at 1.7 and 2.6 times the measured."}, "notes": ["BoltzTraP2 interpolated the bands from 126 irreducible k-points. The sums over the Fermi surface are at 300 K, without spin–orbit coupling. The plasma frequency is Drude's, unscreened. All electrons are taken to have one mean free path λ, which isn't calculated. Correlations that make electrons heavier are left out.", "In reality an actinide's 5f bands are much changed by spin–orbit coupling and by correlation, which are left out, so these figures are only a rough guide wherever those bands reach the Fermi level.", "These are the figures of the magnetic order that is given, and can change much with that order.", "The remaining notes are on the crystal's structure and ground state.", "Nearly all the compounds of Am from which the hull is built are copies of like elements' compounds, so a missing competing phase is likelier than usual.", "A partly filled 5f shell has several states in r²SCAN, and a calculation can end in one that is up to 0.1 eV per atom above the lowest, with another gap and another ranking of the magnetic orders. In our tests, r²SCAN's volumes for metals with moments on americium ran from 4 to 15% too large. In our tests against measurement, r²SCAN bound trivalent americium too weakly, by about 0.8 eV for each Am atom, and tetravalent by 0.4. So it can make americium divalent where it really isn't.", "The ground state's moments on americium are the spins alone, without the orbital moments that spin–orbit coupling brings. In trivalent americium, the usual kind, the orbital moment cancels the spin, so americium may really have no moment.", "DFT can miss strong correlation in the 5f bands of americium, so the real states at the Fermi level may be quite different.", "r²SCAN+rVV10 can give a metal moments that are too large, or that the real one lacks, and can choose the wrong order."], "caution": "The crystal's structure or ground state is in some doubt; see the notes after the results.", "structure": {"origin_choice": 2, "cell": {"a": 4.487, "c": 8.161}, "sites": [["Am", "2c", 0.25, 0.25, 0.356], ["Sc", "2a", 0.75, 0.25, 0], ["Sb", "2c", 0.25, 0.25, 0.7555]], "relaxed_in": "r²SCAN+rVV10", "starting_structure": "a guess, made by putting other elements into another crystal's structure, with its cell estimated from like compounds, by learned potentials and a fit to DFT's volumes"}, "values": {"plasma_frequency_eV": 2.04, "rms_fermi_velocity_1e5_m_per_s": 2.94, "resistivity_times_mean_free_path_1e-16_ohm_m2": 36.0, "lowest_plasma_frequency_eV": 1.73, "highest_plasma_frequency_eV": 2.18, "resistivity_times_mean_free_path_along_best_axis_1e-16_ohm_m2": 31.7, "resistivity_times_mean_free_path_along_worst_axis_1e-16_ohm_m2": 49.4, "spin_polarisation_of_current_percent": 71}, "ground_state": {"method": "r²SCAN+rVV10", "program": "dft", "energy_above_hull_meV_per_atom": 12, "magnetic_order": "ferromagnetic"}, "notes_on_the_results": {"notes": ["The plasma frequency is 2.18 eV in the ab plane and 1.73 along c, with a root mean square of 2.04.", "The resistivity times λ is 31.7 × 10⁻¹⁶ Ω m² in the ab plane and 49.4 along c, with a harmonic mean of 36.0.", "The mean plasma frequency is 1.89 eV for the majority spin and 0.77 eV for the minority spin, which add in squares. In these sums the two spins have 0.43 and 0.08 states per eV and atom, with root-mean-square velocities of 2.96 and 2.85 × 10⁵ m/s. With one relaxation time, the current's spin polarisation is 71%, in favour of the majority spin.", "The remaining notes are on the crystal's structure and ground state.", "The crystal lies 12 meV per atom above another structure of this formula, one built by analogy with a form of NdScSb, in space group I4/mmm.", "Spin–orbit coupling takes the ground state's density of states at the Fermi level from 0.51 to 0.79 per eV per atom. So large a change may come from a sharp peak, and is then unreliable."]}, "run_times": {"this_property": ["r²SCAN+rVV10 single point with band energies, 3 runs (6 atoms, 512 k-points, spin-polarised): from 22 s (bands at 56 k-points) to 55 s (bands at 320 k-points) on 16 vCPUs (Intel Xeon), summing to 2.0 min.", "BoltzTraP2, band interpolation and Boltzmann transport, 2 runs (6 atoms, 9 bands): 4 s (56 irreducible k-points) and 6 s (126 irreducible k-points) on 4 vCPUs (Intel Xeon).", "Together these used 33 vCPU-minutes."]}}